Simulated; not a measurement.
{"formula": "La2MoO6", "space_group": "P2_1/c", "property": "lattice thermal conductivity", "of": {"temperature_K": 300}, "method": {"name": "the phonons' Boltzmann equation with three-phonon, four-phonon and isotope scattering, and wave-like tunnelling between branches, on forces from r²SCAN", "program": "The DFT code, phono3py 4.13 and FourPhonon 1.3, with our own scripts for the force constants", "known_error": "In our test of r²SCAN near 300 K on 7 crystals with such strongly damped phonons, it was typically a factor of 1.4 from the measured value, and mostly too low."}, "notes": ["The crystal is taken as perfectly ordered, and any mixing of its elements on one kind of site, as in a solid solution, would usually lower the conductivity, and greatly if their masses differ widely.", "The conductivity is a mean over directions, for the perfect lattice as it is at 0 K, whether or not that survives to this temperature.", "The force constants were fitted to the forces in 78 randomly displaced supercells, with Born charges found by perturbation theory with r²SCAN.", "The strongest bonds set the cubic forces' share, which says little of a loosely held atom.", "The carriers' medians are weighted by the heat that each mode carries, and that of the free path needn't be the product of the other two. These medians follow whichever modes still carry the heat, so more scattering can raise them.", "Branches are counted from the lowest at each wavevector.", "The phonons' mesh has 405 wavevectors, and a listed mode's share of the heat is that of all its equivalent wavevectors together. The modes nearest Γ also stand for the longer waves that the mesh misses, so their shares, and those of the lowest frequencies, depend on the mesh.", "Tunnelling between branches is in the conductivity, and is left out of the shares of the heat and of the medians.", "Wavevectors q are in the reciprocal axes of the conventional cell.", "The remaining notes are on the crystal's structure and ground state.", "The gap in r²SCAN is typically 20 to 30% too narrow, by our tests."], "caution": "Some of these results are doubtful; see the notes after them.", "values": {"conductivity_W_per_m_K": 1.5, "conductivity_by_axis_W_per_m_K": {"a": 1.6, "b": 1.8, "c": 1.4}, "principal_conductivities_W_per_m_K": [1.2, 1.6, 1.8], "isotopically_pure_conductivity_W_per_m_K": 1.5, "conductivity_in_100_nm_grains_W_per_m_K": 1.3, "conductivity_by_axis_within_one_100_nm_grain_W_per_m_K": {"a": 1.4, "b": 1.4, "c": 1.1}, "frequency_below_which_heat_is_carried_in_100_nm_grains_cm-1": {"50%": 46, "90%": 265}, "percent_of_heat_by_the_lowest_three_branches_in_100_nm_grains": 63, "lattice_thermal_diffusivity_mm2_per_s": 0.7, "isochoric_heat_capacity_MJ_per_m3_K": 2.2, "heat_carriers": {"median_free_path_nm": 21, "median_speed_km_per_s": 2.2, "median_lifetime_ps": 7.2, "percent_of_heat_capacity_that_carries_half_the_heat": 0.39}, "frequency_below_which_heat_is_carried_cm-1": {"50%": 37, "90%": 185}, "percent_of_heat_by_frequency_cm-1": {"0 to 50": 69, "50 to 100": 13, "100 to 150": 6, "150 to 200": 2, "200 to 250": 1, "250 to 300": 1, "300 to 350": 0, "350 to 400": 2, "over 400": 4}, "percent_of_heat_by_branch": {"1": 24, "2": 24, "3": 24, "4": 5, "5": 2, "6": 2, "7 to 54": 20}, "modes_that_carry_the_most_heat": [{"branch": 3, "at": "q = (0, 1/9, 0)", "equivalent_wavevectors": 2, "frequency_cm-1": 31, "speed_km_per_s": 5.1, "lifetime_ps": 30, "percent_of_heat": 7.5}, {"branch": 3, "at": "q = (1/9, 0, −1/5)", "equivalent_wavevectors": 2, "frequency_cm-1": 36, "speed_km_per_s": 4.4, "lifetime_ps": 14, "percent_of_heat": 3.5}, {"branch": 3, "at": "q = (1/9, 1/9, −1/5)", "equivalent_wavevectors": 4, "frequency_cm-1": 48, "speed_km_per_s": 4.4, "lifetime_ps": 8.8, "percent_of_heat": 3.5}, {"branch": 2, "at": "q = (1/9, 0, −1/5)", "equivalent_wavevectors": 2, "frequency_cm-1": 21, "speed_km_per_s": 2.5, "lifetime_ps": 39, "percent_of_heat": 3.1}, {"branch": 1, "at": "q = (0, 1/9, 0)", "equivalent_wavevectors": 2, "frequency_cm-1": 16, "speed_km_per_s": 2.6, "lifetime_ps": 45, "percent_of_heat": 2.9}, {"branch": 2, "at": "q = (0, 1/9, 0)", "equivalent_wavevectors": 2, "frequency_cm-1": 17, "speed_km_per_s": 2.7, "lifetime_ps": 40, "percent_of_heat": 2.8}, {"branch": 1, "at": "q = (1/9, 1/9, −1/5)", "equivalent_wavevectors": 4, "frequency_cm-1": 21, "speed_km_per_s": 2.4, "lifetime_ps": 21, "percent_of_heat": 2.6}, {"branch": 2, "at": "q = (1/9, 1/9, 0)", "equivalent_wavevectors": 4, "frequency_cm-1": 27, "speed_km_per_s": 2.5, "lifetime_ps": 17, "percent_of_heat": 2.2}], "heat_capacity_weighted_anharmonic_linewidth_percent_of_frequency": 5.6, "cubic_forces_at_classical_thermal_displacements_percent_of_harmonic": 16, "four_phonon_percent_of_heat_carrying_phonons_scattering": 10, "tunnelling_percent_of_conductivity": 25}, "structure": {"cell": {"a": 5.565, "b": 6.258, "c": 9.153, "beta": 122.11}, "sites": [["La", "4e", 0.2842, 0.0862, 0.7507], ["Mo", "2a", 0, 0, 0], ["O", "4e", 0.094, 0.059, 0.2286], ["O", "4e", 0.2082, 0.7357, 0.0747], ["O", "4e", 0.3372, 0.1481, 0.0482]], "relaxed_in": "r²SCAN", "starting_structure": "a calculated one from the Materials Project"}, "ground_state": {"method": "r²SCAN", "program": "dft", "energy_above_hull_meV_per_atom": 92, "magnetic_order": "none"}, "notes_on_the_results": {"notes": ["The direction of the lowest principal value lies 4° from the normal to a and b.", "The conductivity would be 8% higher without four-phonon scattering, and unchanged in the relaxation-time approximation.", "Our own correction for the longest sound waves, which phono3py's mesh samples poorly, gives 13% of the conductivity.", "The grains' walls are taken to scatter every phonon. The conductivity in grains includes 0.39 W/(m K) of tunnelling, which was calculated again with the walls' scattering added to the modes' widths. The values by axis within one grain include tunnelling.", "Tunnelling isn't calculated again for the mean values without four-phonon scattering and with one isotope of each element, but is held at 0.39 W/(m K).", "By the fitted force constants, the lowest optical mode at Γ is 54 cm⁻¹, moving the atoms mostly along a, with 68% of its kinetic energy on La and 28% on Mo; and the lowest mode of the waves that double the cell, at q = (1/2, 1/2, 1/2), is 33 cm⁻¹, with 72% of its kinetic energy on La and 22% on Mo. Under 40 cm⁻¹ the fit can be off by tens of cm⁻¹, and can hide a weak instability. A mode can be low because its atoms are heavy, so these shares needn't show which atom is held most loosely.", "At 300 K its phonons are strongly damped. Heat then also shifts their frequencies, which is left out, and can change the value by a third or more.", "A separate calculation of its harmonic spectrum, by frozen waves, found no imaginary mode at its own wavevectors.", "The remaining notes are on the crystal's structure and ground state.", "The crystal lies 92 meV per atom above another structure of this formula, one from the Materials Project in space group I4_1/acd."]}, "run_times": {"this_property": ["Drawing of randomly displaced supercells: 2 s on 4 vCPUs (Intel Xeon).", "r²SCAN single point, 74 runs: from 7 s (90 atoms, 2 k-points) to 23 s (90 atoms, 2×2×2 k-mesh) on 16 vCPUs (AMD EPYC), summing to 15 min.", "r²SCAN single point, 8 runs (54 atoms): from 17 s (4 k-points) to 22 s (6 k-points) on 4 vCPUs (AMD EPYC), summing to 2.5 min.", "r²SCAN DFPT permittivity and Born charges with their ground state (18 atoms, 60 k-points, further k-points of its own for the field's response): 17 s on 16 vCPUs (AMD EPYC).", "phono3py and FourPhonon, phonon Boltzmann transport with three-phonon scattering and randomly sampled four-phonon processes, after a fit of force constants to given forces (18 atoms, 405 three-phonon q-points): 13 min on 16 vCPUs (Intel Xeon).", "Together these used 7.6 vCPU-hours."]}}